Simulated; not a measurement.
{"formula": "LaRhAg2", "space_group": "I4/mmm", "property": "orbital make-up of the electronic states", "method": {"name": "r²SCAN, with Löwdin's projections of the states", "program": "our DFT code", "known_error": "In our tests on 61 crystals, our DFT code and VASP agreed within 0.05 eV on a centre and 1 point on a share nine times in ten, but another choice of orbitals often changes a share by 10 to 60% of itself, and typically moves a centre by 0.1 eV, or by 0.3 for an early metal's d and 0.7 for a metal's p."}, "notes": ["Our DFT code projects the states on free atoms' orbitals, made orthogonal by Löwdin's method, and our own script averages over energy, so counts and shares are approximate.", "A shell's centre is the mean energy of the middle 80% of its filled states, over all its element's atoms, and its marks are the means around their 10% and 90% points. Its count includes its share of the bonds, so a formally empty shell has one too.", "Energies are from the Fermi level, and states are counted down to −12 eV, or −17 for La 5d. A shell may have gaps between its marks, so its centre is a mean and needn't be a level. Weight in a distant band can pull a mark far out, and the centre too.", "Densities of states are of both spins, and are converged to about 5%, except beside narrow peaks and in dips. Those at the Fermi level are averaged over about 0.1 eV, so beside a steep edge they take in its tail.", "The d shell of La is wide enough to take in part of the neighbours' states, so its weight in the filled states and at the Fermi level can be too high.", "The f shell of La is empty in the free atom, so its count is mixed in from other states, and its weight in the filled states and at the Fermi level depends much on the projection."], "caution": "Some of these results are doubtful; see the notes after them.", "structure": {"cell": {"a": 4.016, "c": 9.879}, "sites": [["La", "2a", 0, 0, 0], ["Rh", "2b", 0, 0, 0.5], ["Ag", "4d", 0, 0.5, 0.25]], "relaxed_in": "r²SCAN", "starting_structure": "a calculated one from the Alexandria database"}, "values": {"filled_shells": {"La 5d": {"electrons_per_atom": 2.4, "centre_eV": -2.5, "lower_mark_eV": -5.2, "upper_mark_eV": -0.5}, "La 4f": {"electrons_per_atom": 0.3, "centre_eV": -1.82, "lower_mark_eV": -4.6, "upper_mark_eV": -0.6}, "Rh 4d": {"electrons_per_atom": 8.5, "centre_eV": -1.88, "lower_mark_eV": -3.2, "upper_mark_eV": -1.1}, "Ag 4d": {"electrons_per_atom": 9.8, "centre_eV": -4.81, "lower_mark_eV": -5.7, "upper_mark_eV": -3.6}}, "states_at_the_fermi_level_per_eV_per_atom": 0.21, "mean_states_per_eV_per_atom_in_ranges_from_the_fermi_level": {"−1.5 to 0 eV": 0.75, "−0.3 to 0 eV": 0.25, "0 to 0.3 eV": 0.19, "0 to 1.5 eV": 0.24}, "shares_at_the_fermi_level_percent": {"La 5d": 36, "Rh 4d": 15, "La 4f": 4, "Ag 4d": 3, "the rest": 43}, "states_at_the_fermi_level_per_eV_per_atom_of_its_element": {"La 5d": 0.3, "La 4f": 0.033, "Rh 4d": 0.12, "Ag 4d": 0.011}}, "ground_state": {"method": "r²SCAN", "program": "our DFT code", "energy_above_hull_meV_per_atom": 38, "magnetic_order": "none"}, "notes_on_the_results": {"notes": ["Within 1.5 eV of the Fermi level the density of states, per eV and atom and averaged over about 0.1 eV, is highest (1.87) at −1.40 eV. It stays above half of that from −2.63 to −1.12 eV, which reaches beyond those 1.5 eV. Within 1.5 eV of the Fermi level it is lowest (0.18) at +0.40 eV.", "The rest of the states lies in shells that aren't named, such as most elements' outer s, or in no orbital, as between the atoms. At the Fermi level it is so large that the named shells are a poor description. Most metals' empty p shells aren't projected on, so their neighbours' counts and shares take in part of that weight."]}, "run_times": {"this_property": ["Our DFT code, r²SCAN single point with density of states (4 atoms, 10×10×10 k-mesh, 18×18×18 k-mesh for the density of states): 40 s on 4 vCPUs (Intel Xeon)."]}}